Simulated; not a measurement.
{"formula": "Co3NiSi8", "space_group": "Pm-3m", "property": "core-level binding energy in X-ray photoemission", "of": {"line": "Ni 2p3/2"}, "method": {"name": "HSE06 without the valence electrons' spin–orbit coupling, with a core electron lifted to the Fermi level on one atom in a supercell of 48 atoms, and the valence electrons relaxed (ΔSCF)", "program": "dft", "known_error": "In our tests without moments, this calculation in HSE06 put 15 measured lines of elements past Ti too low by 0.4 to 2.8 eV, so only differences between one element's crystals should be set against measurements."}, "notes": ["The energies are the calculation's own, with no measured line to set their scale. In the supercell, the DFT code's search for a lower state of the electrons was off. Satellites, vibrations and surfaces are left out."], "values": {"binding_energy_from_the_fermi_level_eV": 851.89, "counted_from": "the Fermi level"}, "structure": {"cell": {"a": 5.324}, "sites": [["Co", "3c", 0, 0.5, 0.5], ["Ni", "1a", 0, 0, 0], ["Si", "8g", 0.2521, 0.2521, 0.2521]], "relaxed_in": "r²SCAN", "starting_structure": "an ordered model of a disordered alloy, made by putting other elements into a structure from the Materials Project or the Crystallography Open Database and relaxing it with the learned potential PET-OMat"}, "ground_state": {"method": "r²SCAN", "program": "dft", "energy_above_hull_meV_per_atom": 0, "magnetic_order": "none"}, "notes_on_the_results": {"notes": ["The same calculation in plain r²SCAN gives 857.22 eV. Part of that difference is the core's own, and alike in all of the element's crystals."]}, "run_times": {"this_property": ["HSE06 single point (12 atoms, 128 k-points): 34 s on 16 vCPUs (AMD EPYC).", "HSE06 ΔSCF core-level binding energy from a ground state and a spin-polarised core-hole run (48 atoms, 32 k-points): 14 min on 16 vCPUs (AMD EPYC).", "r²SCAN single point (12 atoms, 128 k-points): 8 s on 4 vCPUs (AMD EPYC).", "r²SCAN ΔSCF core-level binding energy from a ground state and a spin-polarised core-hole run (48 atoms, 32 k-points): 50 s on 16 vCPUs (AMD EPYC).", "Together these used 4.0 vCPU-hours."]}}